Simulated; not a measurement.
{"formula": "La3ScAl8", "space_group": "P3m1", "property": "Bader charges", "method": {"name": "r²SCAN, with Bader's analysis of the density", "program": "our DFT code", "known_error": "In our tests on over 100 crystals, our DFT code's and VASP's mean charges of an element differed by 0.01 e in the median, and by about 0.3 e at most, in perchlorates, where our DFT code's match a calculation with all the electrons."}, "notes": ["Sites are numbered by element in the order of the structure's list, and are given only where an element's atoms differ by 0.05 e or more.", "A Bader charge is not an oxidation state: in a salt it's usually smaller, and in an alloy it also counts how the atoms share the space.", "Our own script averages the atoms' charges, and gives any maximum of the density on a bond between two like atoms of a non-metal or metalloid to those atoms.", "Electrons between the atoms, as in an electride, count as an atom's unless the density has a maximum there."], "caution": "The crystal's structure or ground state is in some doubt; see the notes after the results.", "structure": {"cell": {"a": 5.647, "c": 9.316}, "sites": [["La", "1a", 0, 0, 0], ["La", "1a", 0, 0, 0.3608], ["La", "1b", "1/3", "2/3", 0.4978], ["Sc", "1b", "1/3", "2/3", 0.8638], ["Al", "1c", "2/3", "1/3", 0.4378], ["Al", "1c", "2/3", "1/3", 0.9304], ["Al", "3d", 0.4959, 0.5041, 0.1746], ["Al", "3d", 0.8364, 0.1636, 0.6901]], "relaxed_in": "r²SCAN", "starting_structure": "a calculated one from the Alexandria database"}, "values": {"mean_charges_e": {"La": 1.06, "Sc": 1.38, "Al": -0.57}, "charges_of_unlike_sites_e": {"Al1": -0.51, "Al2": -0.48, "Al3": -0.57, "Al4": -0.62}, "mean_basin_volumes_Å3": {"La": 23.3, "Sc": 14.0, "Al": 21.7}}, "ground_state": {"method": "r²SCAN", "program": "our DFT code", "energy_above_hull_meV_per_atom": 52, "magnetic_order": "none"}, "notes_on_the_results": {"notes": ["The remaining notes are on the crystal's structure and ground state.", "Another structure of this formula, one from the Materials Project in space group R3m, lies 14 meV per atom below the crystal."]}, "run_times": {"this_property": ["Our DFT code, r²SCAN single point with Bader charges (12 atoms, 450 k-points): 88 s on 4 vCPUs (Intel Xeon)."]}}